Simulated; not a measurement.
{"formula": "TiCoPtGa", "space_group": "F-43m", "property": "Bader charges", "method": {"name": "r²SCAN, with Bader's analysis of the density", "program": "our DFT code", "known_error": "In our tests on over 100 crystals, our DFT code's and VASP's mean charges of an element differed by 0.01 e in the median, and by about 0.3 e at most, in perchlorates, where our DFT code's match a calculation with all the electrons."}, "notes": ["A Bader charge is not an oxidation state: in a salt it's usually smaller, and in an alloy it also counts how the atoms share the space.", "Our own script averages the atoms' charges, and gives any maximum of the density on a bond between two like atoms of a non-metal or metalloid to those atoms.", "Electrons between the atoms, as in an electride, count as an atom's unless the density has a maximum there.", "The values leave out spin–orbit coupling.", "The remaining notes are on the crystal's structure and ground state.", "r²SCAN can give a metal moments that are too large, or that the real one lacks, and can choose the wrong order."], "caution": "The crystal's structure or ground state is in some doubt; see the notes after the results.", "values": {"mean_charges_e": {"Ti": 1.49, "Co": -0.15, "Pt": -1.69, "Ga": 0.35}, "mean_basin_volumes_Å3": {"Ti": 9.2, "Co": 13.0, "Pt": 21.4, "Ga": 12.4}}, "structure": {"cell": {"a": 6.072}, "sites": [["Ti", "4a", 0, 0, 0], ["Co", "4c", 0.25, 0.25, 0.25], ["Pt", "4d", 0.75, 0.75, 0.75], ["Ga", "4b", 0.5, 0.5, 0.5]], "relaxed_in": "r²SCAN", "starting_structure": "a calculated one from the Alexandria database"}, "ground_state": {"method": "r²SCAN", "program": "our DFT code", "energy_above_hull_meV_per_atom": 0, "magnetic_order": "ferromagnetic", "kind_of_order_is_decided_in_this_method": false}, "notes_on_the_results": {"notes": ["The remaining notes are on the crystal's structure and ground state.", "The magnetic order is undecided, since the lowest states are too close to rank with confidence."]}, "run_times": {"this_property": ["Our DFT code, r²SCAN single point with Bader charges (4 atoms, 16×16×16 k-mesh, spin-polarised): 29 s on 4 vCPUs (AMD EPYC)."]}}